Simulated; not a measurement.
{"material": "amorphous Ti₀.₆Al₀.₄O₁.₃₁N₀.₃₃ on monolayer MoS₂", "family": "amorphous insulators on monolayer channels", "design": {"channel": "MoS2", "host": "Ti", "guest": "Al", "share": 0.4, "nitrogen": 0.2}, "what": "one periodic stack of amorphous Ti₀.₆Al₀.₄O₁.₃₁N₀.₃₃ and monolayer MoS₂, with two interfaces", "formula": "Al19Mo12Ti29H8N17O65S24", "method": "A stack is periodic, with one perfect trigonal prismatic sheet of 12 formula units between the two faces of a film of the insulator. The film was melted and quenched alone by the learned potential PET-MAD, with every mass set to 25 u, and four hydrogens on each face, which extra anions balance (two H₂O in an oxide). Restraints kept it within 21 Å, the anions apart, and each hydrogen on an anion near its face. That potential, with D3's dispersion, laid the sheet on the film and set the stack's height. Then r²SCAN+rVV10 relaxed its atoms for up to about eight steps at Γ, and r²SCAN at one other k-point lined up the sheet and the film's middle by the potentials at their atoms. The insulator's edges are medians over 6 cells of the glass alone, which PET-MAD quenched and r²SCAN relaxed. They are from PBE0 with 1/ε∞ of exact exchange, in one snapshot of PET-MAD's zero-point and 300 K vibrations. The sheet is cut from the 2H crystal, as r²SCAN+rVV10 relaxes that. Its edges are the free sheet's in HSE06, each moved as spin–orbit coupling moves r²SCAN's. The code is our DFT code, but for the crystal, the spin–orbit shifts and the glass's ε∞, which are VASP's.", "check_against_measurements": {"summary": "This method failed its check, against 20 barriers for holes by photoemission on MoS₂ and WS₂ of one or more layers. A change of insulator was 1.31 eV off (root mean square), where 0.5 was allowed and predicting no change gives 1.28. The values were 1.0 eV off, and the worst, one each of TiO₂ and ZnO, 2.5 eV. Three changes of channel on silica were 0.95 eV off, against 0.57. Six conduction edges by internal photoemission were from 0.4 eV too low to 1.4 eV too high. These figures are from before hydrogen was tethered to the anions in the melt. The channel's gap, which the barrier for electrons subtracts, is unchecked, as are the density, the permittivity and the bonds.", "properties": {}}, "caveats": ["The barriers rest on the dipoles of the film's faces, which the potential and the assumed amount of hydrogen set, and the standard errors leave that out. The potential feels no long-range field, and nothing keeps a film unpolarised. So a stack's barriers are for the film's middle, between faces whose own can differ by 2 eV. An insulator that is grown on a sheet may meet it quite differently, and its screening of the sheet's gap isn't included.", "A stack has a gap if r²SCAN gives it over 0.3 eV at its one k-point. The others are averaged in, and the mean is unsound if they are the majority.", "By our own rule, a cell is partly crystallised if its cations' strongest Bragg peak is over half a perfect crystal's. Glassy ones have 0.15 to 0.4 of it, and some lie between.", "The hybrid's gaps of these glasses can miss those of real films by about 2 eV either way. Silica's is 9.9 eV against a measured 8.9 (Afanas'ev and Stesmans, 2000).", "The quick quench leaves defects in some films, such as molecules of water, or silicon with under four anions."], "against_photoemission": "This very pair wasn't compared. In the check's TiO₂ on monolayer MoS₂, the barrier for holes is within 0.1 eV of one group's measured value. In the check's TiO₂ on multilayer MoS₂, the barrier for holes is 2.49 eV above one group's measured value. Those two groups' measurements conflict by about 2.5 eV, once the calculated change with thickness is allowed for. Nitrogen moves the valence edge, and this design may miss by another amount.", "this_stack": {"electron_barrier_ev": 0.944, "hole_barrier_ev": 1.074, "r2scan_gap_at_one_k_point_ev": 2.005}, "mean_of_all_stacks": {"electron_barrier_ev": 0.739, "hole_barrier_ev": 1.278, "percent_with_a_gap": 100.0}, "partly_crystallised": false, "strongest_bragg_peak_of_the_cations": 0.208, "closest_pair_across_without_hydrogen": {"atoms": "S–O", "angstrom": 3.04}, "hydrogens_on_no_anion": 0, "oxygens_with_two_or_more_hydrogens": 1, "quench_ps": 14.4, "structure_from_learned_potential": {"lattice_angstrom": [[11.0, 0.0, 0.0], [-5.5, 9.526, 0.0], [0.0, 0.0, 26.118]], "sites_fractional": [["Mo", 0.1563, 0.6631, 0.0548], ["S", 0.8225, 0.3299, 0.9954], ["S", 0.8241, 0.33, 0.1144], ["Mo", 0.3236, 0.9961, 0.0553], ["S", 0.9899, 0.6629, 0.9953], ["S", 0.99, 0.6635, 0.1144], ["Mo", 0.1567, 0.1624, 0.0546], ["S", 0.8234, 0.8291, 0.9953], ["S", 0.8238, 0.83, 0.1143], ["Mo", 0.3242, 0.4952, 0.0545], ["S", 0.9897, 0.1617, 0.9949], ["S", 0.9895, 0.1623, 0.1139], ["Mo", 0.4901, 0.829, 0.055], ["S", 0.1566, 0.4958, 0.9951], ["S", 0.1545, 0.4935, 0.1127], ["Mo", 0.4902, 0.33, 0.0557], ["S", 0.1572, 0.9959, 0.9955], ["S", 0.1565, 0.9965, 0.1143], ["Mo", 0.6571, 0.6628, 0.055], ["S", 0.3243, 0.3286, 0.9953], ["S", 0.3224, 0.3288, 0.1146], ["Mo", 0.8233, 0.9956, 0.0546], ["S", 0.4909, 0.6631, 0.9953], ["S", 0.4902, 0.6625, 0.1143], ["Mo", 0.6573, 0.163, 0.0553], ["S", 0.3235, 0.8289, 0.9959], ["S", 0.3234, 0.8289, 0.1146], ["Mo", 0.8233, 0.4963, 0.055], ["S", 0.4916, 0.165, 0.9968], ["S", 0.4903, 0.1632, 0.1151], ["Mo", 0.9902, 0.8296, 0.0548], ["S", 0.6566, 0.496, 0.9958], ["S", 0.6573, 0.4971, 0.1149], ["Mo", 0.9881, 0.3273, 0.0541], ["S", 0.6562, 0.9961, 0.9954], ["S", 0.6572, 0.9957, 0.1145], ["O", 0.756, 0.1982, 0.878], ["Al", 0.9001, 0.7178, 0.3311], ["Al", 0.5964, 0.6311, 0.3752], ["Ti", 0.1307, 0.9111, 0.42], ["O", 0.683, 0.8178, 0.3539], ["Ti", 0.4728, 0.9953, 0.3938], ["N", 0.6598, 0.9912, 0.6819], ["N", 0.2216, 0.3574, 0.5065], ["O", 0.7703, 0.2997, 0.5095], ["O", 0.4438, 0.0149, 0.5622], ["Ti", 0.9963, 0.5321, 0.3912], ["O", 0.178, 0.7221, 0.8312], ["O", 0.4611, 0.7147, 0.2891], ["Ti", 0.5439, 0.9567, 0.7476], ["N", 0.9159, 0.2871, 0.6913], ["Ti", 0.3833, 0.3465, 0.5077], ["O", 0.7385, 0.0343, 0.5196], ["O", 0.4907, 0.021, 0.4698], ["Ti", 0.7623, 0.3163, 0.6716], ["N", 0.3612, 0.7419, 0.5072], ["O", 0.5422, 0.8804, 0.5972], ["O", 0.928, 0.9975, 0.7663], ["Ti", 0.0508, 0.9169, 0.5316], ["O", 0.0471, 0.7174, 0.446], ["Ti", 0.6755, 0.301, 0.4436], ["O", 0.1721, 0.4436, 0.6166], ["Al", 0.3971, 0.2468, 0.616], ["N", 0.3416, 0.1757, 0.312], ["O", 0.6283, 0.3396, 0.2795], ["Al", 0.3099, 0.6278, 0.3899], ["O", 0.5968, 0.2086, 0.7061], ["Ti", 0.0083, 0.9577, 0.6622], ["Al", 0.2373, 0.2707, 0.7081], ["O", 0.1899, 0.2981, 0.3864], ["O", 0.9531, 0.3573, 0.3661], ["O", 0.6648, 0.6008, 0.433], ["Al", 0.0602, 0.4305, 0.7319], ["O", 0.6238, 0.7935, 0.4985], ["N", 0.4071, 0.9974, 0.7783], ["N", 0.8729, 0.5073, 0.8532], ["O", 0.4048, 0.9167, 0.6887], ["Ti", 0.5217, 0.1867, 0.3159], ["N", 0.06, 0.1517, 0.676], ["O", 0.9759, 0.4047, 0.7934], ["O", 0.8601, 0.4586, 0.6133], ["O", 0.38, 0.0982, 0.6458], ["Al", 0.4548, 0.651, 0.4842], ["O", 0.2252, 0.5255, 0.3368], ["O", 0.4322, 0.8124, 0.3845], ["Al", 0.3203, 0.4968, 0.6546], ["O", 0.8193, 0.9981, 0.4235], ["N", 0.5513, 0.0294, 0.3267], ["Al", 0.9296, 0.6357, 0.5926], ["O", 0.1686, 0.5937, 0.4296], ["Al", 0.9206, 0.6327, 0.7076], ["O", 0.0055, 0.6434, 0.3385], ["O", 0.4379, 0.6019, 0.42], ["Al", 0.5858, 0.4721, 0.2887], ["N", 0.2085, 0.9624, 0.4877], ["O", 0.0511, 0.5881, 0.726], ["N", 0.3907, 0.0116, 0.8915], ["O", 0.8224, 0.8961, 0.6777], ["O", 0.188, 0.3341, 0.2759], ["Ti", 0.6336, 0.8243, 0.6468], ["N", 0.4815, 0.6554, 0.6722], ["Ti", 0.1657, 0.6889, 0.4976], ["O", 0.9513, 0.8921, 0.3082], ["O", 0.0787, 0.0401, 0.4058], ["Ti", 0.096, 0.3215, 0.3328], ["Ti", 0.8416, 0.6568, 0.4488], ["Ti", 0.4466, 0.6048, 0.7418], ["O", 0.0681, 0.7495, 0.5515], ["O", 0.783, 0.5632, 0.5443], ["O", 0.6328, 0.3155, 0.803], ["Al", 0.8621, 0.2101, 0.5161], ["Al", 0.5543, 0.8571, 0.3293], ["Ti", 0.1175, 0.207, 0.4565], ["O", 0.4866, 0.4983, 0.2424], ["N", 0.4603, 0.4634, 0.3417], ["O", 0.5468, 0.2916, 0.4986], ["Al", 0.0227, 0.9102, 0.7745], ["O", 0.1296, 0.9524, 0.7152], ["Ti", 0.8449, 0.0661, 0.722], ["Ti", 0.0176, 0.607, 0.803], ["O", 0.4938, 0.54, 0.5243], ["Ti", 0.335, 0.0488, 0.7186], ["O", 0.7283, 0.0813, 0.7726], ["O", 0.7236, 0.6121, 0.3213], ["Ti", 0.703, 0.3624, 0.5658], ["O", 0.7598, 0.4688, 0.7085], ["O", 0.5214, 0.2404, 0.386], ["O", 0.2651, 0.5728, 0.2215], ["O", 0.9695, 0.2563, 0.5711], ["O", 0.142, 0.9603, 0.8239], ["O", 0.4994, 0.7781, 0.7693], ["Ti", 0.69, 0.6732, 0.5382], ["Ti", 0.5194, 0.0223, 0.6368], ["Ti", 0.3631, 0.5239, 0.2802], ["O", 0.0091, 0.0632, 0.5029], ["O", 0.9429, 0.7205, 0.7684], ["Ti", 0.7949, 0.3238, 0.8266], ["Ti", 0.2828, 0.9242, 0.8328], ["Al", 0.0182, 0.2703, 0.6374], ["O", 0.5437, 0.5145, 0.7563], ["O", 0.3361, 0.3446, 0.6483], ["O", 0.0782, 0.5239, 0.5273], ["Ti", 0.5663, 0.3555, 0.7467], ["O", 0.7087, 0.7526, 0.5961], ["O", 0.908, 0.7907, 0.3938], ["Al", 0.8095, 0.9391, 0.486], ["Al", 0.8872, 0.9506, 0.3689], ["O", 0.6776, 0.2063, 0.6113], ["Al", 0.8609, 0.1757, 0.3988], ["O", 0.3252, 0.1956, 0.5536], ["N", 0.8217, 0.4739, 0.4257], ["O", 0.946, 0.7258, 0.6508], ["O", 0.3254, 0.2442, 0.4483], ["N", 0.2408, 0.446, 0.7238], ["O", 0.059, 0.9753, 0.5966], ["Ti", 0.3612, 0.2878, 0.3715], ["N", 0.8639, 0.8009, 0.5012], ["O", 0.6994, 0.1653, 0.4129], ["Ti", 0.5254, 0.9139, 0.5252], ["N", 0.3652, 0.2278, 0.7375], ["Al", 0.1296, 0.4096, 0.5505], ["O", 0.5676, 0.3717, 0.5998], ["O", 0.9667, 0.2511, 0.458], ["Ti", 0.3939, 0.0894, 0.5096], ["O", 0.9317, 0.1274, 0.3441], ["O", 0.2906, 0.9564, 0.3867], ["H", 0.0437, 0.9623, 0.2973], ["H", 0.312, 0.207, 0.2798], ["H", 0.2148, 0.507, 0.1941], ["H", 0.3268, 0.6624, 0.2057], ["H", 0.7347, 0.106, 0.8667], ["H", 0.4937, 0.0858, 0.8896], ["H", 0.3455, 0.03, 0.922], ["H", 0.8189, 0.545, 0.8727]]}, "structure_after_r2scan": {"lattice_angstrom": [[11.0, 0.0, 0.0], [-5.5, 9.526, 0.0], [0.0, 0.0, 26.118]], "sites_fractional": [["Mo", 0.1163, 0.634, 0.0669], ["S", 0.7819, 0.2999, 0.0072], ["S", 0.7833, 0.3001, 0.1271], ["Mo", 0.2833, 0.9672, 0.0678], ["S", 0.9495, 0.6337, 0.0074], ["S", 0.95, 0.6336, 0.1271], ["Mo", 0.1167, 0.1341, 0.0674], ["S", 0.7833, 0.8, 0.0075], ["S", 0.7833, 0.8004, 0.1272], ["Mo", 0.2837, 0.4669, 0.067], ["S", 0.9497, 0.1327, 0.0071], ["S", 0.9493, 0.1334, 0.1269], ["Mo", 0.4499, 0.8002, 0.0671], ["S", 0.1162, 0.4667, 0.0071], ["S", 0.1142, 0.4648, 0.1254], ["Mo", 0.45, 0.3011, 0.0682], ["S", 0.1171, 0.9672, 0.0077], ["S", 0.1163, 0.9674, 0.1273], ["Mo", 0.6168, 0.6336, 0.0674], ["S", 0.284, 0.3003, 0.0077], ["S", 0.2828, 0.301, 0.1276], ["Mo", 0.7831, 0.9666, 0.0672], ["S", 0.4504, 0.6337, 0.0073], ["S", 0.4503, 0.6338, 0.1268], ["Mo", 0.6167, 0.1337, 0.0676], ["S", 0.2832, 0.8009, 0.0075], ["S", 0.2833, 0.7999, 0.127], ["Mo", 0.7832, 0.4667, 0.0673], ["S", 0.4503, 0.1352, 0.0087], ["S", 0.4501, 0.1339, 0.1278], ["Mo", 0.9499, 0.8004, 0.0674], ["S", 0.6161, 0.4665, 0.0078], ["S", 0.6177, 0.4678, 0.1275], ["Mo", 0.9481, 0.2987, 0.0666], ["S", 0.6165, 0.9674, 0.0074], ["S", 0.6164, 0.9664, 0.1271], ["O", 0.7717, 0.2144, 0.877], ["Al", 0.9084, 0.7229, 0.3276], ["Al", 0.607, 0.6377, 0.371], ["Ti", 0.1416, 0.9182, 0.4159], ["O", 0.6931, 0.8247, 0.3498], ["Ti", 0.4859, 0.0054, 0.39], ["N", 0.6728, 0.0006, 0.6776], ["N", 0.2319, 0.3628, 0.5028], ["O", 0.7792, 0.3044, 0.506], ["O", 0.4526, 0.0195, 0.5584], ["Ti", 0.0082, 0.54, 0.3879], ["O", 0.1964, 0.7321, 0.8258], ["O", 0.4704, 0.7232, 0.2856], ["Ti", 0.5551, 0.9609, 0.7442], ["N", 0.9267, 0.2933, 0.6883], ["Ti", 0.3946, 0.3529, 0.5039], ["O", 0.7488, 0.0404, 0.5163], ["O", 0.5026, 0.0291, 0.4664], ["Ti", 0.7728, 0.3226, 0.6688], ["N", 0.3725, 0.7489, 0.5033], ["O", 0.5524, 0.887, 0.5939], ["O", 0.9444, 0.0053, 0.7615], ["Ti", 0.0614, 0.9252, 0.5284], ["O", 0.0572, 0.7251, 0.4423], ["Ti", 0.6866, 0.3074, 0.4402], ["O", 0.1838, 0.4522, 0.6128], ["Al", 0.408, 0.2544, 0.6124], ["N", 0.3459, 0.1782, 0.3086], ["O", 0.6315, 0.3453, 0.2727], ["Al", 0.3232, 0.6381, 0.3869], ["O", 0.6073, 0.2158, 0.7036], ["Ti", 0.0215, 0.968, 0.6595], ["Al", 0.2495, 0.2785, 0.705], ["O", 0.2004, 0.3042, 0.3826], ["O", 0.964, 0.3644, 0.3632], ["O", 0.6776, 0.6071, 0.4283], ["Al", 0.0704, 0.4375, 0.7289], ["O", 0.6342, 0.7996, 0.4953], ["N", 0.4207, 0.0054, 0.7752], ["N", 0.8909, 0.526, 0.8506], ["O", 0.418, 0.9256, 0.6859], ["Ti", 0.5303, 0.1948, 0.3109], ["N", 0.0723, 0.1604, 0.6724], ["O", 0.9853, 0.4155, 0.7904], ["O", 0.8711, 0.4644, 0.6096], ["O", 0.3933, 0.1066, 0.6418], ["Al", 0.4667, 0.6579, 0.4806], ["O", 0.2381, 0.532, 0.3348], ["O", 0.4459, 0.8223, 0.3808], ["Al", 0.3313, 0.504, 0.6511], ["O", 0.8289, 0.0035, 0.4198], ["N", 0.5603, 0.0374, 0.322], ["Al", 0.9415, 0.6419, 0.5887], ["O", 0.1805, 0.603, 0.4259], ["Al", 0.9327, 0.6402, 0.7034], ["O", 0.0146, 0.6492, 0.335], ["O", 0.4498, 0.6099, 0.4164], ["Al", 0.5924, 0.4798, 0.2838], ["N", 0.2181, 0.9704, 0.4837], ["O", 0.0621, 0.5948, 0.722], ["N", 0.4001, 0.0056, 0.8919], ["O", 0.8344, 0.9039, 0.6739], ["O", 0.1939, 0.3441, 0.2712], ["Ti", 0.6449, 0.8319, 0.6435], ["N", 0.4936, 0.6623, 0.6689], ["Ti", 0.1757, 0.6952, 0.494], ["O", 0.9597, 0.8966, 0.3045], ["O", 0.0884, 0.0462, 0.4018], ["Ti", 0.1048, 0.3287, 0.3294], ["Ti", 0.853, 0.6634, 0.4462], ["Ti", 0.4575, 0.6118, 0.7386], ["O", 0.0782, 0.7563, 0.5471], ["O", 0.7958, 0.5697, 0.54], ["O", 0.6476, 0.3273, 0.8003], ["Al", 0.8728, 0.2165, 0.5126], ["Al", 0.5658, 0.8662, 0.3251], ["Ti", 0.1283, 0.2134, 0.4528], ["O", 0.4901, 0.5053, 0.2383], ["N", 0.4689, 0.4696, 0.3374], ["O", 0.5568, 0.2987, 0.4941], ["Al", 0.0401, 0.9201, 0.7707], ["O", 0.1458, 0.9632, 0.7115], ["Ti", 0.8563, 0.0727, 0.7182], ["Ti", 0.0332, 0.6212, 0.7987], ["O", 0.5052, 0.5464, 0.5201], ["Ti", 0.3516, 0.0593, 0.715], ["O", 0.7397, 0.0815, 0.7689], ["O", 0.7316, 0.6167, 0.3175], ["Ti", 0.7138, 0.3692, 0.5622], ["O", 0.7716, 0.4764, 0.7046], ["O", 0.5315, 0.2459, 0.3808], ["O", 0.2515, 0.5903, 0.2278], ["O", 0.9806, 0.2632, 0.5675], ["O", 0.1571, 0.9673, 0.8211], ["O", 0.5096, 0.7834, 0.7667], ["Ti", 0.7007, 0.6787, 0.5351], ["Ti", 0.5299, 0.0294, 0.6328], ["Ti", 0.3682, 0.5329, 0.2763], ["O", 0.0184, 0.0689, 0.4989], ["O", 0.9581, 0.7309, 0.7638], ["Ti", 0.8107, 0.3425, 0.8261], ["Ti", 0.2987, 0.9332, 0.8302], ["Al", 0.0296, 0.2781, 0.6338], ["O", 0.5553, 0.5224, 0.7523], ["O", 0.3467, 0.3518, 0.6447], ["O", 0.0869, 0.5296, 0.5231], ["Ti", 0.5803, 0.3646, 0.7435], ["O", 0.72, 0.7601, 0.5926], ["O", 0.9178, 0.7966, 0.3902], ["Al", 0.8188, 0.9446, 0.4824], ["Al", 0.8977, 0.957, 0.3651], ["O", 0.6868, 0.2136, 0.6082], ["Al", 0.8709, 0.1813, 0.3955], ["O", 0.3358, 0.2012, 0.5499], ["N", 0.8348, 0.4804, 0.4234], ["O", 0.9569, 0.7318, 0.6466], ["O", 0.3346, 0.2492, 0.4447], ["N", 0.2526, 0.4539, 0.7203], ["O", 0.0696, 0.9831, 0.5934], ["Ti", 0.37, 0.294, 0.3675], ["N", 0.8743, 0.8078, 0.4981], ["O", 0.7089, 0.1712, 0.4086], ["Ti", 0.5368, 0.9221, 0.5219], ["N", 0.3788, 0.2365, 0.7339], ["Al", 0.1404, 0.4174, 0.5469], ["O", 0.5775, 0.3801, 0.5952], ["O", 0.9765, 0.2573, 0.4545], ["Ti", 0.4034, 0.0961, 0.5056], ["O", 0.9422, 0.1345, 0.3406], ["O", 0.3039, 0.9655, 0.3838], ["H", 0.0465, 0.9651, 0.2889], ["H", 0.3193, 0.2155, 0.277], ["H", 0.1887, 0.5314, 0.2007], ["H", 0.2983, 0.6869, 0.2167], ["H", 0.7606, 0.1252, 0.8661], ["H", 0.5058, 0.0699, 0.8942], ["H", 0.3548, 0.0199, 0.9234], ["H", 0.8449, 0.5691, 0.8721]]}, "definitions": "The barrier for holes is the channel's valence edge less the insulator's, and that for electrons is the insulator's conduction edge less the channel's. By our own rule, the glass's valence edge passes over one filled level for every 20 anions, which in oxides usually puts it 0.2 to 0.7 eV under the highest, and with nitrogen can put it further. Its conduction edge passes over up to as many empty levels that are spread over fewer than ten atoms.", "run_times": ["r²SCAN and HSE06 on the channel in our DFT code, 2 runs (3 to 12 atoms): 8 to 30 s each on 16 vCPUs (AMD EPYC, Intel Xeon).", "melt, quench and vibrations of the glass with PET-MAD, 6 runs (113 atoms): 2,168 to 2,522 s each on 4 vCPUs (AMD EPYC).", "r²SCAN relaxation of the glass in our DFT code, 6 runs (113 atoms): 167 to 405 s each on 16 vCPUs (AMD EPYC).", "levels of the glass in our DFT code, once with HSE06 and twice with dielectric-dependent PBE0, 6 runs (113 atoms): 257 to 514 s each on 16 vCPUs (AMD EPYC).", "melt and quench of the film with PET-MAD, 16 runs (138 atoms): 1,453 to 4,272 s each on 4 vCPUs (AMD EPYC, Intel Xeon).", "relaxation of the sheet on the film with PET-MAD and D3, 16 runs (174 atoms): 277 to 660 s each on 4 vCPUs (AMD EPYC, Intel Xeon).", "r²SCAN+rVV10 relaxation of the stack in our DFT code, 16 runs (174 atoms): 69 to 223 s each on 16 vCPUs (AMD EPYC, Intel Xeon)."]}